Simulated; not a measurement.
{"formula": "CaRuGe2", "space_group": "P2_1/m", "property": "Mössbauer parameters", "of": {"nucleus": "99Ru"}, "method": {"name": "r²SCAN", "program": "dft", "known_error": "In our tests its isomer shifts missed 11 measured ones by 0.06 mm/s on average, of a range of 1.9."}, "notes": ["The parameters are for atoms at rest. Velocities are for the γ ray of 89.4 keV. The coupling is eQVzz, for the excited level's tabulated quadrupole moment Q of +231 mb (Stone, IAEA, INDC(NDS)-0833, 2021).", "The isomer shift is against Ru metal, from the density at the nucleus by a straight line that is fitted to the measured shifts of 11 sites. Four of those are complex ions, which we calculated in salts of our own choice. We haven't compared this nucleus's calculated couplings with measured ones."], "structure": {"cell": {"a": 4.625, "b": 4.142, "c": 8.46, "beta": 102.54}, "sites": [["Ca", "2e", 0.083, 0.25, 0.2016], ["Ru", "2e", 0.3781, 0.25, 0.6146], ["Ge", "2e", 0.4645, 0.25, 0.9062], ["Ge", "2e", 0.8242, 0.25, 0.5128]], "relaxed_in": "r²SCAN", "starting_structure": "a calculated one from the Alexandria database"}, "values": {"sites": {"Ru": {"isomer_shift_mm_per_s": -0.41, "quadrupole_coupling_mm_per_s": -0.25, "Vzz_1e21_V_per_m2": -3.26, "asymmetry": 0.73, "Vzz_axis": "at 81° to its shortest bond (to Ge)"}}}, "ground_state": {"method": "r²SCAN", "program": "dft", "energy_above_hull_meV_per_atom": 30, "magnetic_order": "none"}, "notes_on_the_results": {"notes": ["By Löwdin's projections, Ru's d orbitals hold 7.58 electrons, and dxy + dx²−y² − (dxz + dyz)/2 − dz² is −0.04, with z along the axis of Vzz. These counts move charge from anions to cations, so they compare only between sites with like neighbours, and to about 0.03 electron. A positive imbalance makes Vzz more positive, but uneven p orbitals, which aren't counted, often outweigh it."]}, "run_times": {"this_property": ["r²SCAN single point with electric field gradients, 2 runs (8 atoms): 16 s (1,120 k-points) and 29 s (2,400 k-points) on 16 vCPUs (AMD EPYC).", "r²SCAN single point (8 atoms, 528 k-points): 11 s on 16 vCPUs (AMD EPYC).", "Together these used 15 vCPU-minutes."]}}